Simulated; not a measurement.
{"fragment": "CCHCHC(C)C", "formula": "C6H2", "face": "Ru(10-15)", "about": "Part of a network of reactions for the thermal atomic layer deposition of Ru on itself. The slab was cut from the crystal at rev-vdW-DF2's lattice (a = 2.711, c = 4.276 Å), and is 7.2 Å thick, with its lowest 50% of atoms held. It has narrow (0001) terraces, between steps of both close-packed sorts. In rev-vdW-DF2's tests of this slab with Cl, CO and an adatom, a finer k-mesh than the energies' moved an energy of adsorption by up to 0.01 eV (0.6%), a wider cell (where the site was the same) by 0.01 eV (0.6%), and more held layers by 0.13 eV (7.0%), where the percentages are of those energies' mean size.", "method": "Plane-wave PAW DFT. rev-vdW-DF2 made the structures and vibrations, from starts that learned potentials proposed, and r²SCAN+rVV10, optB88-vdW and RPBE are single points on those structures. optB88-vdW is close kin to rev-vdW-DF2, so their agreement shows little, and RPBE has no dispersion, so it binds large fragments too weakly. A star marks what is adsorbed. Each fragment is alone in its cell on a clean face, where a film that grows is crowded and rough. Energies are electronic, with no zero-point energy unless they say so. The slab is Ru80, with its lowest 40 atoms held, in a cell of 1.35 nm² by 25 Å, with a dipole correction. Its k-mesh is 2×2 shifted for structures and 3×3 for energies, which are extrapolated from a Gaussian smearing of 0.2 eV. Each energy had a search for lower electronic states. rev-vdW-DF2's also tested for a magnet, and the other methods have spin only where it found one. Free molecules and solids were relaxed in rev-vdW-DF2 too, in cells and meshes of their own, and each method has one cutoff for them and the slab. Atoms count as bonded within 1.22 times the sum of their covalent radii plus 0.1 Å, and hollows of different stacking aren't told apart. Wavenumbers are with the slab held still, so by the reduced mass the stretch of a bond to one of its atoms is too low, by up to about half where that atom is much the lighter.", "search": "The learned potential PET-MAD relaxed 112 starts, which were made by docking it at random sites. It then tried 96 changes to the lowest. Another learned potential relaxed 144 more starts. DFT relaxed 4 of the proposed structures.", "known_errors": ["Against 9 binding energies of H, O and small molecules on Ru, Rh and Ir, derived from measurements, the mean absolute error was 0.33 eV (29% of the mean size) in rev-vdW-DF2, 0.49 (43%) in r²SCAN+rVV10, 0.33 (29%) in optB88-vdW and 0.29 (25%) in RPBE. In rev-vdW-DF2, all of them were too strong. RPBE's error is mostly that of NH₃ and two alkanes, which it binds too weakly or not at all. In rev-vdW-DF2, 7 differences between them of over 0.2 eV (0.61 on average) were 25% off, and 100% had the right sign. So rev-vdW-DF2 missed our pass mark (0.2 eV and 25%, with differences under 50% off and 85% right in sign). Trends between faces are barely tested. No measured case had a halogen, a precursor or a large ligand, or was on Mo or a compound.", "A random 75 early fragments were searched again, about three times as hard and from another seed. In rev-vdW-DF2 that found a state over 0.1 eV lower (3% of a mean formation energy) in 6 of them, by at most 0.8 eV. The larger ones among them had had about 50 to 65 starts on PET-MAD, where later ones have 112."], "first_starts_that_became_something_else_on_PET-MAD": {"CCHCHCCC*": 6, "cyclo[C(CHCHC)CC]*": 3, "cyclo[C(C)CCCHCH]*": 2, "CCHCHCC* + C*": 1, "others": 2}, "formation_energy_eV": {"reaction": "6 CH4(g) → CCHCHC(C)C* + 11 H2(g)", "rev-vdW-DF2": 6.21, "r²SCAN+rVV10": 6.96, "optB88-vdW": 6.5, "RPBE": 8.47, "range": "2.26 eV, 32% of their mean size (0.75 eV without RPBE)", "signs": "agree"}, "in_rev-vdW-DF2": {"bonded": "C to 3 Ru (×2); C to 1 Ru (×2); C to 2 Ru; C to 4 Ru", "bonds_to_the_slab_Å": {"C1–Ru(s)": [2.02, 2.05, 2.16], "C2–Ru(s)": [2.34], "C4–Ru(s)": [2.29], "C6–Ru(s)": [2.32, 2.42], "C7–Ru(s)": [2.01, 2.2, 2.2, 2.4], "C8–Ru(s)": [1.95, 1.98, 2.21]}, "own_bonds_Å": {"C1–C2": 1.45, "C2–H3": 1.1, "C2–C4": 1.48, "C4–H5": 1.1, "C4–C6": 1.49, "C6–C7": 1.46, "C6–C8": 1.43}, "bader_charge_e": -1.63, "bader_charges_e": {"C1": -0.47, "C2": -0.11, "H3": 0.06, "C4": -0.14, "H5": 0.06, "C6": -0.06, "C7": -0.52, "C8": -0.46}, "work_function_eV": {"clean": 4.87, "with_it": 4.7}, "d_band_centre_of_the_bonded_atoms_when_clean_eV": -1.46, "largest_move_of_a_slab_atom_Å": 0.25, "wavenumbers_cm-1": "186 273 279 313 354 398 429 447 463 513 546 610 690 723 790 889 980 1099 1120 1209 1237 1284 2969 3032", "poses_and_their_eV_above_it_on_the_structures_mesh": [["C to 3 Ru (×2); C to 1 Ru (×2); C to 2 Ru; C to 4 Ru", 0.0], ["C to 3 Ru (×2); C to 2 Ru", 0.04], ["C to 3 Ru (×2); C to 2 Ru", 0.38], ["C to 2 Ru; C to 1 Ru; C to 3 Ru (×2)", 0.56]], "structure_Å": "C1 0.00 0.00 0.34; C2 1.17 -0.17 1.18; H3 1.33 0.58 1.96; C4 1.84 -1.48 1.38; H5 2.40 -1.59 2.32; C6 1.24 -2.70 0.79; C7 2.03 -3.82 0.27; C8 -0.11 -2.70 0.31; Ru(s) 0.82 0.27 -1.53; Ru(s) -1.45 1.28 -0.62; Ru(s) -1.26 -1.32 -0.52; Ru(s) 3.03 0.44 -0.10; Ru(s) 3.42 -2.16 -0.12; Ru(s) 1.13 -2.49 -1.52; Ru(s) 1.40 -5.15 -1.37; Ru(s) 3.68 -4.91 -0.10; Ru(s) -1.06 -4.08 -0.69"}, "run_times": ["a search for a fragment's poses with the learned potential PET-MAD (88 atoms): 557 s on 16 vCPUs (AMD EPYC).", "relaxations with a learned potential, and not DFT (88 atoms): 29 s on one shared H100.", "rev-vdW-DF2 relaxation of a slab, 5 runs (80 to 88 atoms): 45 to 271 s each on 16 vCPUs (AMD EPYC, Intel Xeon).", "rev-vdW-DF2 single point on a slab, with a search for lower electronic states, 4 runs (80 to 88 atoms): 31 to 643 s each on 16 vCPUs (AMD EPYC).", "r²SCAN+rVV10 single point on a slab, with a search for lower electronic states, 2 runs (80 to 88 atoms): 170 to 271 s each on 16 vCPUs (AMD EPYC).", "optB88-vdW single point on a slab, with a search for lower electronic states, 2 runs (80 to 88 atoms): 45 to 244 s each on 16 vCPUs (AMD EPYC, Intel Xeon).", "RPBE single point on a slab, with a search for lower electronic states, 2 runs (80 to 88 atoms): 39 to 126 s each on 16 vCPUs (AMD EPYC, Intel Xeon).", "rev-vdW-DF2 force constants of an adsorbate by finite differences in the DFT code, 2 runs (88 atoms): 628 to 722 s each on 16 vCPUs (AMD EPYC, Intel Xeon)."]}